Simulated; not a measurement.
{"formula": "BiOCl", "space_group": "P4/nmm", "property": "refractive index and optical absorption", "method": {"name": "r²SCAN with spin–orbit coupling, by independent particles, with the shift that would give HSE06's gap without the coupling, and without excitons, local fields or phonons", "program": "dft", "known_error": "In our tests it missed 15 measured gaps of compounds of Tl, Pb or Bi by 0.4 eV on average, mostly too low, and eight refractive indices were 4% too high."}, "notes": ["Each transition is smeared by 0.1 eV, which limits how well an onset is placed.", "Local fields would lower the index and the absorption most for light polarised perpendicular to its layers. In our tests on four layered semiconductors, that index less the one within the layers was 0.2 to 0.6 too high, so a large birefringence may be half the real one, and a small one many times too small or of the wrong sign.", "The remaining notes are on the crystal's structure and ground state.", "Without spin–orbit coupling, a wide gap in r²SCAN+rVV10 of an oxide of Bi is typically within about 10% of the measured edge of absorption.", "With spin–orbit coupling a gap in r²SCAN+rVV10 is usually too narrow, so it needn't be nearer the real one than the gap without."], "values": {"refractive_index_at_long_wavelengths": 2.4, "electronic_permittivity": 5.76, "refractive_index_at_589_nm": 2.51, "refractive_index_at_589_nm_by_polarisation": {"across c": 2.58, "along c": 2.36}, "birefringence_at_long_wavelengths": 0.199, "birefringence_at_589_nm": 0.228, "abbe_number": 17, "onset_of_direct_absorption_at_1_per_μm_eV": 3.86, "onset_above_band_gap_eV": 0.62, "onset_of_direct_absorption_at_10_per_μm_eV": 4.29, "direct_absorption_at_589_nm_per_μm": 0, "efficiency_of_an_ideal_solar_cell_0.5_μm_thick_by_direct_absorption_percent": 0.2}, "measured": ["The measured band gap is 3.46 eV, at an unstated temperature, taken here to be of the form with space group P4/nmm (quoted by Shi et al., Physical Review B, 2016).", "The measured optical gap is 3.36 eV, at an unstated temperature, by diffuse reflectance, on a powder of 21 nm crystallites, taken here to be of the form with space group P4/nmm (Bárdos et al., Materials, 2021).", "Another published value of the optical gap is 3.54 eV, from a Tauc plot for an indirect gap, at an unstated temperature, by diffuse reflectance, on a powder of nanoparticles, taken here to be of the form with space group P4/nmm (Sabuj et al., 2026).", "The measured refractive index is 2.15, for visible light polarised in the basal plane (quoted by Fleischer et al., U.S. Geological Survey Bulletin 1627, 1984).", "A measured gap includes the effects of vibrations and of spin–orbit coupling, which usually narrow it, and an optical one is lower again by the exciton's binding. Where the gap is indirect, a value that isn't said to be direct or indirect may be the lowest direct gap.", "A measured optical gap includes the effect of vibrations, which usually narrow it, by as much as 1 eV in the widest gaps. The exciton's binding lowers it too, and only some calculations include that. It can lie above a calculated one where the gap is indirect or forbidden, or where it is read from a Tauc plot, which depends on the kind of transition that is assumed.", "An index that is measured with visible or near-infrared light lies above its long-wavelength limit, and the more so the nearer the light is to the gap.", "Measured: refractive index 2.15 (at 589 nm, 298 K).", "Measured: refractive index 2.15 (bismoclite, at 589 nm, in the basal plane).", "Measured: refractive index 2.15 (tetragonal, E0_1 type, at 589 nm).", "Measured: size of the birefringence 0.03 (bismoclite, at 589 nm)."], "structure": {"origin_choice": 2, "cell": {"a": 3.887, "c": 7.377}, "sites": [["Bi", "2c", 0.25, 0.25, 0.17], ["O", "2a", 0.75, 0.25, 0], ["Cl", "2c", 0.25, 0.25, 0.6492]], "relaxed_in": "r²SCAN+rVV10", "starting_structure": "a measured one from the Crystallography Open Database"}, "ground_state": {"method": "r²SCAN+rVV10", "program": "dft", "energy_above_hull_meV_per_atom": 0, "magnetic_order": "none"}, "notes_on_the_results": {"notes": ["Every transition is moved up by 0.66 eV, which without the coupling would make the least direct gap 4.12 eV, as in HSE06. The coupling narrows r²SCAN's least direct gap by 0.36 eV, to 3.10 eV, which the shift makes 3.76 eV. It narrows r²SCAN's band gap by 0.34 eV, and the same change turns the 3.58 eV in HSE06 into 3.24 eV.", "Some polarisation reaches 1 per μm at 3.79 eV, and at 4.08 eV all of them do, a spread of 0.29 eV. By axis, it is first reached at 4.08 eV across c and 3.79 eV along c.", "Up to 11 eV, the mean ε₂, smoothed, has peaks of 9.0 at 4.7 eV, 9.4 at 5.4 eV, 7.0 at 6.7 eV and 8.9 at 7.8 eV.", "Without the coupling, by the same functional and shift, absorption would reach 1 per μm at 4.23 eV, which is 0.65 eV above its band gap of 3.58 eV; the spread between polarisations would be 0.68 eV; the index at 589 nm would be 2.41; the Abbe number would be 22.5; a film's efficiency would be 0.0%."]}, "run_times": {"this_property": ["r²SCAN single point, 2 runs (6 atoms): 3 s (72 k-points) and 6 s (384 k-points) on 4 vCPUs (AMD EPYC).", "r²SCAN single point with band energies, 4 runs (6 atoms, 72 k-points): from 4 s (bands at 10 k-points) to 7 s (bands at 51 k-points) on 4 vCPUs (AMD EPYC), summing to 22 s.", "HSE06 single point with band energies (6 atoms, 72 k-points, bands at 4 k-points): 5 s on 16 vCPUs (AMD EPYC).", "r²SCAN+SOC single point with band energies (6 atoms, 72 k-points, with a search for the band edges over many further k-points): 4 s on 16 vCPUs (AMD EPYC).", "r²SCAN+SOC single point with independent-particle optics (6 atoms, 128 k-points, 27,648-point k-mesh for the optics, 46 empty bands): 66 min on 16 vCPUs (AMD EPYC).", "r²SCAN single point with independent-particle optics (6 atoms, 128 k-points, 27,648-point k-mesh for the optics, 23 empty bands): 63 s on 16 vCPUs (AMD EPYC).", "r²SCAN single point with independent-particle optics (6 atoms, 150 k-points, 23 empty bands): 36 s on 4 vCPUs (AMD EPYC).", "Together these used 18 vCPU-hours."]}}